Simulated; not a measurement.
{"film": "amorphous In–Ga–Zn oxide (In:Ga:Zn = 1:3:6)", "defect": "a proton", "series": "Protons in whole cells of amorphous In–Ga–Zn oxides, from film to film", "method": "Plane-wave PAW DFT in our DFT code, at the one k-point (¼, ¼, ¼) and at the film's own fixed lattice. r²SCAN found the structures, with the middle of a smooth cutoff at 330 eV in the searches and then at 540 eV. HSE06, DD-PBE0 and HISS are single points at those structures, at 510 eV. DD-PBE0 has 1/ε∞ = 0.288 of exact exchange, by the film's calculated ε∞, and HISS is a double range-separated hybrid. An even number of electrons was relaxed without spin, and then tested for a lower magnetic state in r²SCAN, but not in the hybrids. \"HSE06, relaxed\" has each structure converged again in HSE06. The search alone was at the k-point (½, ½, ½). A site is named by the metals about its O in the perfect film. The proton was relaxed from three starts on every O, and from more on the lower ones, with no anneal of the film. The hydride was relaxed in holes throughout the cell, and again about the lowest. A minimum or a hop wasn't kept if its atoms that move over 0.5 Å are 20 or more, and form a chain across the cell, and so join their own images. A glass can relax for good when it's disturbed. So at low or limiting minima the defect was undone and the film relaxed, and any gain of over 0.05 eV was added back there, and at each minimum that is nearer to that film than to the first. That test can miss a gain, so a low site may still owe some of its depth to one. It can also find a gain that a form hadn't taken, which puts that form too high. At −1, H was also searched throughout the cell as a hydroxyl beside two electrons that metals trap, mostly by drawing two metals together as the O between them made way. That search was at (¼, ¼, ¼), and passed over any form whose undoing left the glass itself lower. Each such form has its own correction for images. It had no hops, so how fast it arises is unknown. Hops between those minima were then tried in rounds, the likeliest to carry the flow first, by nudged elastic bands or from guessed saddles, and each saddle was converged and relaxed down both sides. It gets the lesser of their gains, and lies no lower than either. A converged elastic band also joins its own ends, at its top, and a low one that failed to was run longer, with twice the images. A band can step over a narrow saddle or a gain, or pass through a minimum or a hop that spans the cell, and so may join its ends too low. The search paired only minima whose O lie within 3.5 Å in the perfect film, and tried at most two hops between two O. But the film can shift two O together, so a last stage also allowed pairs whose O lie further apart, and any hop that was guessed to be low. It tried those that were likely to lower the way across, in up to six rounds. The long-range barrier is the top of the lowest way that was found from a site to its own periodic image, over the cell's lowest site, without the zero-point energy. The diffusivity D is that of one defect in equilibrium on the whole periodic network, as the mean of three axes. The search aims at the lowest way in any direction, so D is often that of one channel, which repeats from cell to cell. Rates are from harmonic transition-state theory with quantum modes and no thermal expansion, times Skodje and Truhlar's tunnelling factor for a parabolic barrier. A prefactor is one saddle's rate divided by exp(−barrier/kT), so it includes the zero-point energy, which the barrier leaves out. Every method's rate has r²SCAN's prefactor, in which any other mode within 15 cm⁻¹ of zero counts as 15. The modes are the whole cell's, at the search's settings. A site's share of the time includes its vibrations' free energy, and a rate from the lowest site counts only for that site's share. Only the sites and saddles that matter most were converged at 540 eV, and have their own hybrids and modes. The rest keep the search's energies, moved as those moved on average, though a hybrid can reorder them by a few tenths of an eV. A linear fit of ours, of the hybrids' energies to interatomic distances, then picked any further minima of charge +1 that a hybrid might put under the lowest, and up to three of those were converged too. One was passed over if it lay in another relaxed film, or if its own or a neighbour's undoing showed a gain in r²SCAN, or by that fit one of over half its depth in a hybrid. No value is the fit's. It also picked saddles to converge, where their assumed heights made a hybrid's way across seem too low or too high. A step's free energy is never taken as lower than that of either end. Where unconverged minima more than halved D in that way, the weightiest were converged too. A missed hop would make D too low, and a missed deeper site too high. A real film also has rarer and deeper sites than one cell, and other defects that trap, so fewer defects should move more slowly there. A formation energy has the Fermi level at the same method's conduction edge, with the atoms at rest, counts O from ½O₂ and H from ½H₂, and has Kumagai and Oba's correction for a charge's images, as the mean over the cell's converged structures at that charge. The level is the Fermi level at which the lowest forms that were found at the two charges tie, wherever they lie in the cell. It's counted from that edge, so one in the gap is negative. D at the edge is for the Fermi level at the conduction edge, if the proton freely becomes the cell's lowest hydride or, where that was searched, its lowest hydroxyl beside two trapped electrons, which are assumed not to move. It counts H's own three modes in each. A hydride can in fact hop, which may raise it by several decades where the (+1/−1) level is in the gap, while a lower form at −1 would lower it. In, Ga and Zn count as bonded to O within 2.65, 2.35 and 2.5 Å, and to H within 2.45, 2.2 and 2.25. A bond to O is broken or made if it passes that by 0.15 Å on both sides.", "film's_making": "The film is modelled by 8 cubic, periodic and stoichiometric cells of 154 atoms, with no surface and no hydrogen of their own. A learned potential cooled each from a melt, at 10 K/ps from 1,900 to 700 K, at no pressure. r²SCAN relaxed the cells to zero pressure, though a cube keeps a shear stress of about 1 GPa, and aged them: it put a vacancy (neutral, and +2) or a proton at each O, or a hydride beside each metal atom, relaxed, undid that and relaxed again, and kept any form that was over 0.04 eV lower with no O–O or metal–metal bond. A wider search can still find lower ones. A sputtered or ALD film isn't made so, and its structure may differ.", "known_errors": "In six cells of different compositions, r²SCAN's search went on with more starts at every O and about 70% more hops, but within its limits on which minima it pairs. That moved the barrier by at most 0.04 eV (3%), and D at 300 °C by at most 0.4 of a decade. An anneal by a learned potential, of 32 ps at up to 900 K, then led to a deeper site in two, by 0.12 and 0.18 eV (9 and 15% of the barrier, and about a decade in D), or in all six, by up to 0.5, if changes that span the cell count. In 14 cells the lowest site and the two weightiest saddles were converged again in a cell eight times as large, in r²SCAN at the lower cutoff and with no new search. The heights of 27 saddles moved by 0.12 eV (root mean square; 9% of the mean barrier), and by up to 0.3, while 1 didn't converge. None of those cells was of lowered density. Some of a site's depth in a hybrid may be a gain of the film's that r²SCAN lacks. The remaining tests were of single hops in such films. At the full cutoff and with opposite finite differences, 12 hops' r²SCAN prefactors moved by 0.08 of a decade (root mean square; 20%), but the harmonic approximation itself wasn't tested. At the same structures, 31 r²SCAN barriers differed in VASP by 0.05 eV (root mean square; 6%). Against the RPA at the same structures, 36 barriers of defects with H were on average 12% lower in r²SCAN, and 7 to 8% in HSE06 and DD-PBE0, while HISS's scattered by 12%. For 24 of bare vacancies, the root mean square difference was 5% in HSE06 and DD-PBE0, 10% in r²SCAN and 14% in HISS.", "lab_check": "For H⁺ in crystalline In₂O₃, HSE06's diffusivity at 450 °C was 6 times the measured one, within our bar of 30 times, but its activation energy was 44% (0.21 eV) too high, which misses our bar of 25%. In amorphous InGaZnO₄, HSE06's diffusivity (a geometric mean of eight cells) was off from four measured ones by a factor of 12 (from the logarithms' root mean square), within the bar of 30, being about 12 times too low at 100 °C and 19 times too high at 400. Its activation energy was 54% (0.44 eV) over the slope through those four, which misses the bar of 25%, and the other methods' were 46 to 68% over. The search was widened after the first comparison, in which HSE06 had a factor of 14 and 61%. The four are from one study, by way of a later paper's figure, of films rich in H whose ratio we took to be 1:1:1, and don't lie on one line: deuterium's slope up to 200 °C is 0.89 eV, and H's from 300 °C is 1.29. In crystalline ZnO, where we set no bar as measured slopes disagree, HSE06's diffusivity at 300 °C was about 85 times two measured ones, which traps may lower. Models of films' anneals and transistors' drift that were built on like calculations have missed their tests against measurements.", "cell": {"name": "cell 5", "atoms": "In7 Ga21 Zn42 O84", "side_Å": 12.36, "film's_density_g/cm³": 5.44, "defects_per_cm³": "5e+20"}, "search": "384 relaxations and 362 tried hops (2 of them in the last stage) gave 328 minima and 284 saddles that were kept. Of those, 7 sites and 12 tops were converged at 540 eV and kept, which in r²SCAN at 300 °C have 99% of the defect's time and 91% of the resistance. The main ones are given.", "lowest_sites": [{"site": "O 141 (GaZn2)", "hydrogen": [{"nearest_O_Å": 1.023, "next_O_Å": 1.44, "between_those_O_Å": 2.46, "nearest_O's_metals": "Ga at 1.86 Å (4 O), Zn at 1.93 Å (4 O)", "Bader_charge_e": 0.64}], "film's_change": {"furthest_move": "Ga by 1.38 Å", "move_over_0.5_Å": "1 Ga, 5 O and 3 Zn", "bonds_broken": "3 Ga–O and 2 Zn–O", "bonds_made": "1 Ga–O and 2 Zn–O"}, "over_the_lowest_eV": {"r²SCAN": 0.0, "HSE06": 0.0, "DD-PBE0": 0.0, "HISS": 0.0, "HSE06, relaxed": 0.0}, "share_of_the_defect's_time_in_r²SCAN": {"100 °C": "11%", "400 °C": "9%"}}, {"site": "O 94 (Ga2Zn)", "hydrogen": [{"nearest_O_Å": 1.022, "next_O_Å": 1.51, "between_those_O_Å": 2.53, "nearest_O's_metals": "Ga at 1.87 Å (5 O), Zn at 2.05 Å (4 O)", "Bader_charge_e": 0.63}], "film's_change": {"furthest_move": "O by 1.20 Å", "move_over_0.5_Å": "2 O and 1 Zn", "bonds_broken": "1 Ga–O and 1 Zn–O", "bonds_made": "1 Zn–O"}, "over_the_lowest_eV": {"r²SCAN": 0.03, "HSE06": 0.11, "DD-PBE0": 0.17, "HISS": 0.38, "HSE06, relaxed": 0.11}, "share_of_the_defect's_time_in_r²SCAN": {"100 °C": "62%", "400 °C": "40%"}}], "lowest_way_across_in_r²SCAN": {"steps": 15, "sites": "O 108 (InGaZn), O 72 (InGaZn2), O 73 (GaZn2), O 71 (Zn4), O 113 (InZn3), O 103 (InGaZn2), O 108 (InGaZn)"}, "limiting_steps": [{"step": "the proton moves to another O", "top": "a saddle", "sites": ["InZn3", "InGaZn"], "H_moves_Å": 2.15, "film's_change": {"furthest_move": "In by 0.51 Å", "move_over_0.5_Å": "1 In", "bonds_broken": "1 In–O", "bonds_made": "1 Zn–O"}, "hydrogen": [{"nearest_O_Å": 1.224, "next_O_Å": 1.29, "between_those_O_Å": 2.45, "nearest_O's_metals": "Ga at 1.85 Å (4 O), Zn at 2.28 Å (5 O), In at 2.29 Å (6 O)", "Bader_charge_e": 0.6}], "atoms_within_3.5_Å_of_the_moving_H_xyz": "H 0.00 0.00 0.00; O -0.89 -0.79 -0.28; O 1.24 0.36 0.12; In 1.21 -1.69 -0.47; Zn 0.79 2.46 0.77; Ga -1.93 -0.72 -1.82; O 0.50 2.53 -1.15; Zn 2.00 1.45 -1.82; O 0.70 -2.76 1.23; O 1.33 -1.28 -2.51; Zn 2.65 0.67 1.52; Zn -1.55 -2.58 0.96; O -0.95 2.49 1.86; Zn -1.25 2.42 -1.95; Zn -2.65 2.08 0.89", "imaginary_wavenumber_cm⁻¹": 1252, "over_the_lowest_site_eV": {"r²SCAN": 1.25, "HSE06": 1.36, "DD-PBE0": 1.45, "HISS": 1.72, "HSE06, relaxed": 1.36}, "prefactor_from_r²SCAN's_lowest_site_THz": {"100 °C": 6100.0, "200 °C": 1500.0, "300 °C": 700.0, "400 °C": 440.0}, "share_of_the_network's_resistance_in_r²SCAN": {"100 °C": "80%", "400 °C": "46%"}}, {"step": "the proton moves to another O", "top": "a saddle", "sites": ["InGaZn2", "Zn4"], "H_moves_Å": 2.41, "film's_change": {"furthest_move": "Zn by 0.69 Å", "move_over_0.5_Å": "1 Zn", "bonds_broken": "1 Zn–O", "bonds_made": "1 Zn–O"}, "hydrogen": [{"nearest_O_Å": 1.242, "next_O_Å": 1.25, "between_those_O_Å": 2.47, "nearest_O's_metals": "Zn at 1.98 Å (4 O), Zn at 2.00 Å (4 O), In at 2.25 Å (5 O)", "Bader_charge_e": 0.61}], "atoms_within_3.5_Å_of_the_moving_H_xyz": "H 0.00 0.00 0.00; O 0.32 1.19 -0.17; O -0.22 -1.14 0.47; Zn -0.67 1.20 1.57; Zn 1.67 -1.51 -0.05; O 2.34 -0.49 -1.50; Zn 1.73 2.29 0.68; Zn -1.34 -2.64 -0.28; Zn -0.48 -1.78 2.35; O -2.46 1.43 1.03; O -0.46 0.20 -3.00; Ga 1.36 0.36 -2.71; O -0.21 0.05 3.10; O -2.80 -1.31 -0.75; Zn -1.75 -1.09 -2.51; In 0.04 2.95 -1.54; O 2.71 -1.10 1.60; Ga -3.36 -0.15 0.58", "imaginary_wavenumber_cm⁻¹": 1195, "over_the_lowest_site_eV": {"r²SCAN": 1.18, "HSE06": 1.31, "DD-PBE0": 1.4, "HISS": 1.7, "HSE06, relaxed": 1.31}, "prefactor_from_r²SCAN's_lowest_site_THz": {"100 °C": 4900.0, "200 °C": 1200.0, "300 °C": 530.0, "400 °C": 330.0}, "share_of_the_network's_resistance_in_r²SCAN": {"100 °C": "14%", "400 °C": "20%"}}, {"step": "the proton moves to another O, with its O–H bond whole at the top", "top": "a saddle", "sites": ["GaZn3", "InZn3"], "H_moves_Å": 2.76, "film's_change": {"furthest_move": "Zn by 0.98 Å", "move_over_0.5_Å": "2 Zn and 1 O", "bonds_broken": "1 Zn–O", "bonds_made": "1 Zn–O"}, "hydrogen": [{"nearest_O_Å": 1.005, "next_O_Å": 1.75, "between_those_O_Å": 2.71, "nearest_O's_metals": "Ga at 1.95 Å (4 O), Zn at 2.08 Å (4 O), Zn at 2.33 Å (5 O)", "Bader_charge_e": 0.6}], "atoms_within_3.5_Å_of_the_moving_H_xyz": "H 0.00 0.00 0.00; O -0.49 -0.59 -0.65; O 0.40 0.84 1.48; Zn 1.55 -1.42 0.64; Ga -1.55 -1.66 0.58; Zn -1.70 0.96 -1.32; Zn 0.46 2.42 0.38; O 2.75 -0.07 -0.10; O -0.10 -2.47 1.36; Zn -1.33 0.63 2.62; O -2.51 -0.64 1.76; O -1.21 2.82 -0.70; O 1.69 1.58 -2.13; Zn -0.18 -1.65 -2.70; O -3.27 0.09 -0.77; Ga 2.78 0.01 -2.03", "imaginary_wavenumber_cm⁻¹": 49, "over_the_lowest_site_eV": {"r²SCAN": 1.34, "HSE06": 1.5, "DD-PBE0": 1.6, "HISS": 1.94}, "prefactor_from_r²SCAN's_lowest_site_THz": {"100 °C": 850.0, "200 °C": 610.0, "300 °C": 520.0, "400 °C": 470.0}, "share_of_the_network's_resistance_in_r²SCAN": {"100 °C": "1%", "400 °C": "6%"}, "notes": ["Here, a run in relaxed HSE06 failed."]}, {"step": "the proton moves to another O", "top": "a saddle", "sites": ["InGaZn2", "InGaZn"], "H_moves_Å": 1.36, "film's_change": {"furthest_move": "Ga by 0.79 Å", "move_over_0.5_Å": "1 Ga", "bonds_broken": "1 Ga–O", "bonds_made": "1 In–O and 1 Ga–O"}, "hydrogen": [{"nearest_O_Å": 1.165, "next_O_Å": 1.27, "between_those_O_Å": 2.43, "nearest_O's_metals": "Zn at 1.95 Å (4 O), Ga at 2.00 Å (4 O), In at 2.13 Å (5 O)", "Bader_charge_e": 0.61}], "atoms_within_3.5_Å_of_the_moving_H_xyz": "H 0.00 0.00 0.00; O -0.64 -0.37 -0.90; O 0.52 0.38 1.10; In -1.78 -1.33 0.62; Ga 2.04 1.11 0.37; Ga -1.66 1.35 -1.00; O -2.14 0.78 0.73; Zn 1.52 -1.36 1.73; Zn 0.23 -1.14 -2.46; Zn -0.88 1.46 2.14; O 2.03 1.17 -1.52; O -0.43 -2.13 1.97; O -0.53 2.57 -1.62; O 3.14 -0.28 0.89; O 2.01 -1.66 -2.14", "imaginary_wavenumber_cm⁻¹": 569, "over_the_lowest_site_eV": {"r²SCAN": 1.21, "HSE06": 1.3, "DD-PBE0": 1.37, "HISS": 1.55, "HSE06, relaxed": 1.31}, "prefactor_from_r²SCAN's_lowest_site_THz": {"100 °C": 120.0, "200 °C": 65.0, "300 °C": 44.0, "400 °C": 34.0}, "share_of_the_network's_resistance_in_r²SCAN": {"100 °C": "3%", "400 °C": "5%"}, "sets_the_barrier_in": ["r²SCAN", "HSE06", "DD-PBE0", "HSE06, relaxed"]}, {"step": "the proton moves to another O", "top": "a saddle", "sites": ["InGaZn2", "InGaZn"], "H_moves_Å": 0.78, "film's_change": {"furthest_move": "Zn by 0.38 Å"}, "hydrogen": [{"nearest_O_Å": 1.137, "next_O_Å": 1.29, "between_those_O_Å": 2.35, "nearest_O's_metals": "Ga at 1.93 Å (4 O), Zn at 2.07 Å (4 O), In at 2.11 Å (5 O)", "Bader_charge_e": 0.6}], "atoms_within_3.5_Å_of_the_moving_H_xyz": "H 0.00 0.00 0.00; O 0.36 0.63 0.87; O 0.23 -0.78 -1.00; Zn 1.90 0.09 -0.40; Zn -0.71 -2.10 0.04; Ga -0.25 2.46 0.95; In 0.00 0.58 -2.60; O -2.43 -1.22 0.02; O -1.65 2.31 -0.26; O 1.75 1.49 -1.74; In 0.04 0.09 2.88; Zn -2.91 0.75 -0.03; O -0.28 -2.48 2.05", "imaginary_wavenumber_cm⁻¹": 516, "over_the_lowest_site_eV": {"r²SCAN": 1.18, "HSE06": 1.26, "DD-PBE0": 1.32, "HISS": 1.56, "HSE06, relaxed": 1.26}, "prefactor_from_r²SCAN's_lowest_site_THz": {"100 °C": 190.0, "200 °C": 96.0, "300 °C": 65.0, "400 °C": 50.0}, "share_of_the_network's_resistance_in_r²SCAN": {"100 °C": "1%", "400 °C": "2%"}, "sets_the_barrier_in": ["HISS"]}], "long-range_barrier_eV": {"r²SCAN": 1.22, "HSE06": 1.3, "DD-PBE0": 1.37, "HISS": 1.56, "HSE06, relaxed": 1.3}, "its_range_across_methods": {"eV": 0.35, "percent_of_their_mean": 26}, "that_barrier_plus_the_lowest_site's_formation_energy_eV": {"r²SCAN": 0.27, "HSE06": 0.46, "DD-PBE0": 0.89, "HISS": 0.73, "HSE06, relaxed": 0.49}, "level_(+1/−1)_between_the_lowest_forms,_with_H⁻_alone_at_−1,_from_the_conduction_edge_eV": {"r²SCAN": 0.88, "HSE06": 0.69, "DD-PBE0": 0.25, "HISS": 0.36, "HSE06, relaxed": 0.67}, "that_level_with_the_lower_of_H⁻_and_a_hydroxyl_beside_two_trapped_electrons_eV": {"r²SCAN": 0.82, "HSE06": 0.6, "DD-PBE0": 0.2, "HISS": 0.35, "HSE06, relaxed": 0.58}, "methods_agree_on_that_one's_sign": true, "diffusivity": {"100 °C": {"log10_of_D_in_cm²/s": {"r²SCAN": -16.4, "HSE06": -17.3, "DD-PBE0": -18.3, "HISS": -21.6, "HSE06, relaxed": -17.3}, "range_in_decades": 5.2, "log10_of_D_at_the_edge": "the same", "proton's_over_deuteron's_in_r²SCAN": 5.2}, "200 °C": {"log10_of_D_in_cm²/s": {"r²SCAN": -13.4, "HSE06": -14.2, "DD-PBE0": -14.9, "HISS": -17.5, "HSE06, relaxed": -14.2}, "range_in_decades": 4.0, "log10_of_D_at_the_edge": "the same", "proton's_over_deuteron's_in_r²SCAN": 2.9}, "300 °C": {"log10_of_D_in_cm²/s": {"r²SCAN": -11.5, "HSE06": -12.1, "DD-PBE0": -12.6, "HISS": -14.7, "HSE06, relaxed": -12.1}, "range_in_decades": 3.3, "log10_of_D_at_the_edge": "the same", "proton's_over_deuteron's_in_r²SCAN": 2.1}, "400 °C": {"log10_of_D_in_cm²/s": {"r²SCAN": -10.1, "HSE06": -10.6, "DD-PBE0": -11.0, "HISS": -12.8, "HSE06, relaxed": -10.6}, "range_in_decades": 2.7, "log10_of_D_at_the_edge": "the same", "proton's_over_deuteron's_in_r²SCAN": 1.8}}, "Arrhenius_fit_of_D": {"activation_energy_eV": {"r²SCAN": 1.04, "HSE06": 1.12, "DD-PBE0": 1.21, "HISS": 1.46, "HSE06, relaxed": 1.12}, "log10_of_D0_in_cm²/s": {"r²SCAN": -2.3, "HSE06": -2.2, "DD-PBE0": -2.0, "HISS": -1.9, "HSE06, relaxed": -2.2}}, "notes": ["The defect was undone at 46 minima of charge +1, and the film gained under 0.05 eV at each.", "At 1 of the converged sites and tops the run in relaxed HSE06 failed or moved away, so the HSE06 single point stands in, plus the others' mean change on relaxing."], "run_times": ["rough r²SCAN relaxations of a search, in our DFT code, 52 runs (154 atoms): 35 to 221 s each on 4 vCPUs (AMD EPYC).", "rough r²SCAN searches for saddles, from guesses or nudged elastic bands, with their descents, in our DFT code, 120 runs (155 atoms): 556 to 3,691 s each on 4 vCPUs (AMD EPYC, Intel Xeon).", "rough r²SCAN searches for saddles, from guesses or nudged elastic bands, with their descents, in our DFT code, 2 runs (155 atoms): 210 to 441 s each on 8 vCPUs (AMD EPYC, Intel Xeon).", "r²SCAN relaxation and single point, in our DFT code, 7 runs (155 atoms): 11 to 27 s each on one H200.", "single points in HSE06, DD-PBE0, HISS, with the search for lower states, in our DFT code, 17 runs (155 atoms): 34 to 58 s each on one H200.", "HSE06 relaxation and single point, in our DFT code, 7 runs (155 atoms): 19 to 31 s each on one H200.", "the whole cell's rough r²SCAN force constants, by finite differences, in our DFT code, 17 runs (155 atoms): 96 to 144 s each on one H200.", "r²SCAN saddle search and single point, in our DFT code, 10 runs (155 atoms): 13 to 20 s each on one H200.", "HSE06 saddle search and single point, in our DFT code, 9 runs (155 atoms): 24 to 44 s each on one H200.", "the molecule H₂ in each method, in our DFT code (2 atoms): 46 s on one H200.", "r²SCAN saddle search and single point, in our DFT code, 2 runs (155 atoms): 167 to 578 s each on 8 vCPUs (AMD EPYC, Intel Xeon).", "single points in HSE06, DD-PBE0, HISS, with the search for lower states, in our DFT code, 2 runs (155 atoms): 44 to 70 s each on one H100.", "HSE06 saddle search and single point, in our DFT code, 2 runs (155 atoms): 25 to 29 s each on one H100.", "the whole cell's rough r²SCAN force constants, by finite differences, in our DFT code, 2 runs (155 atoms): 113 to 161 s each on one H100."]}